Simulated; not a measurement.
{"formula": "MgB2H6", "space_group": "P1", "property": "effective masses", "method": {"name": "r²SCAN without spin–orbit coupling or phonons, as the bare bands' conductivity masses, averaged over each edge's carriers at 300 K", "program": "The DFT code and BoltzTraP2 26.3.1", "known_error": "We have no test on bands as narrow as its holes', whose masses depend strongly on the functional, and whose real carriers often hop as small polarons, while in our tests the electrons' masses of 12 semiconductors were 8% off HSE06's."}, "notes": ["A carrier's mass is the harmonic mean over directions.", "The distance to the next band is the least at one k-point, among the states within 0.1 eV of the edge.", "A density-of-states mass gives the effective density of states at 300 K, and can lie under the conductivity mass where a band isn't parabolic.", "Values are capped at 50 mₑ. A heavier mass is only rough, and the interpolation's noise can make it far too light.", "Coordinates of k are in the reciprocal axes of the conventional cell.", "The remaining notes are on the crystal's structure and ground state.", "The gap in r²SCAN is typically 20 to 30% too narrow, by our tests."], "caution": "Some of these results are doubtful; see the notes after them.", "structure": {"cell": {"a": 7.566, "b": 7.892, "c": 8.718, "alpha": 91.42, "beta": 95.51, "gamma": 91.23}, "sites": [["Mg", "1a", 0, 0, 0], ["Mg", "1a", 0.0203, 0.4896, 0.7287], ["Mg", "1a", 0.5315, 0.806, 0.8695], ["Mg", "1a", 0.8503, 0.9618, 0.5017], ["B", "1a", 0.2312, 0.8456, 0.907], ["B", "1a", 0.2742, 0.6323, 0.8597], ["B", "1a", 0.6374, 0.8199, 0.6213], ["B", "1a", 0.7335, 0.8776, 0.0742], ["B", "1a", 0.8292, 0.6958, 0.634], ["B", "1a", 0.8647, 0.9687, 0.2332], ["B", "1a", 0.9514, 0.2326, 0.8376], ["B", "1a", 0.9775, 0.2065, 0.639], ["H", "1a", 0.0608, 0.0769, 0.6185], ["H", "1a", 0.0597, 0.3121, 0.5686], ["H", "1a", 0.0915, 0.2144, 0.9209], ["H", "1a", 0.0927, 0.8766, 0.8301], ["H", "1a", 0.1785, 0.5411, 0.9292], ["H", "1a", 0.2192, 0.8648, 0.0473], ["H", "1a", 0.2489, 0.6065, 0.7179], ["H", "1a", 0.3303, 0.9632, 0.8743], ["H", "1a", 0.423, 0.5729, 0.891], ["H", "1a", 0.5094, 0.7307, 0.6426], ["H", "1a", 0.5899, 0.885, 0.498], ["H", "1a", 0.636, 0.7652, 0.1137], ["H", "1a", 0.644, 0.9893, 0.0107], ["H", "1a", 0.651, 0.9426, 0.7138], ["H", "1a", 0.7648, 0.0572, 0.3014], ["H", "1a", 0.8133, 0.8091, 0.9715], ["H", "1a", 0.805, 0.5606, 0.5621], ["H", "1a", 0.8284, 0.2015, 0.567], ["H", "1a", 0.8354, 0.1306, 0.8642], ["H", "1a", 0.8625, 0.6707, 0.7726], ["H", "1a", 0.8926, 0.3657, 0.8867], ["H", "1a", 0.9353, 0.8577, 0.3137], ["H", "1a", 0.9714, 0.7557, 0.596], ["H", "1a", 0.9892, 0.07, 0.2159]], "relaxed_in": "r²SCAN", "starting_structure": "a calculated one from the Materials Project"}, "values": {"electron_mass_mₑ": 2.2, "electron_masses_by_direction_mₑ": {"at 12° from [11−1]": 1.5, "at 6° from [1−10]": 2.4, "at 22° from [101]": 3.3}, "electron_density_of_states_mass_mₑ": 3.5, "effective_density_of_conduction_states_at_300_K_per_cm3": 1.6e+20, "conduction_bottom_at": "near k = (−0.07, 0.21, 0.25)", "distance_to_the_next_conduction_band_eV": 0.21, "hole_mass_mₑ": "over 50", "hole_masses_by_direction_mₑ": {"at 8° from c": 25, "at 17° from b": "over 50", "at 16° from the normal to the bc plane": "over 50"}, "hole_density_of_states_mass_mₑ": 17, "effective_density_of_valence_states_at_300_K_per_cm3": 1.8e+21, "valence_top_at": "zone-boundary point k = (−0.5, 0.5, 0.5)", "distance_to_the_next_valence_band_eV": 0.03}, "ground_state": {"method": "r²SCAN", "program": "dft", "energy_above_hull_meV_per_atom": 44, "magnetic_order": "none"}, "notes_on_the_results": {"notes": ["Holes, whose edge lies at the zone-boundary point k = (−0.5, 0.5, 0.5): 25.1 mₑ at 8° from c, 110 at 17° from b and 420 at 16° from the normal to the bc plane, with a harmonic mean of 58. Their density-of-states mass, with all bands and valleys, is 17.0 mₑ. At the edge's own wavevector, the next band lies 0.11 eV lower. Among the states within 0.1 eV of the edge, that vertical distance falls to about 0.03 eV.", "HSE06 puts the conduction bottom at Γ, so the electrons' masses may differ from these.", "The remaining notes are on the crystal's structure and ground state.", "Another structure of this formula, one from the Materials Project in space group P2_1/c, lies 5 meV per atom below the crystal."]}, "run_times": {"this_property": ["r²SCAN single point with band energies, 6 runs (36 atoms, 3×3×3 k-mesh): from 13 s (bands at 2 k-points) to 90 s (bands at 320 k-points) on 16 vCPUs (Intel Xeon), summing to 6.1 min.", "BoltzTraP2, band interpolation and Boltzmann transport (36 atoms, 6 bands, 582 irreducible k-points): 6 s on 4 vCPUs (AMD EPYC).", "Together these used 97 vCPU-minutes."]}}